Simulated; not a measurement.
{"formula": "KNa3Au2As2", "space_group": "Pm", "property": "Mössbauer parameters", "of": {"nucleus": "197Au"}, "method": {"name": "r²SCAN", "program": "dft", "known_error": "Those of linear gold(I) were 11 to 38% too small, and those of square-planar gold(III) up to 1.9 mm/s off, most of all where the measured one is near zero."}, "notes": ["Spin–orbit coupling is left out, which can move the gradients at and beside Au. In our tests it moved some heavy elements' by next to nothing, and Bi's in Bi₂Se₃ by over half.", "The line was fitted to shifts from −1.47 to +2.45 mm/s, so one outside that range may be further off.", "The remaining notes are on the crystal's structure and ground state.", "With spin–orbit coupling a gap in r²SCAN is usually too narrow, so it needn't be nearer the real one than the gap without."], "values": {"sites": {"Au": {"isomer_shift_mm_per_s": null, "quadrupole_splitting_mm_per_s": -5.14, "Vzz_1e21_V_per_m2": -47.0, "asymmetry": 0.44, "Vzz_axis": "towards a neighbouring As"}}}, "structure": {"cell": {"a": 5.703, "b": 5.851, "c": 6.001, "beta": 103.28}, "sites": [["K", "1a", 0, 0, 0], ["Na", "1a", 0.3561, 0, 0.6517], ["Na", "1b", 0.0693, 0.5, 0.3382], ["Na", "1b", 0.7004, 0.5, 0.6774], ["Au", "2c", 0.5371, 0.2531, 0.1694], ["As", "1a", 0.7951, 0, 0.4618], ["As", "1b", 0.2611, 0.5, 0.8786]], "relaxed_in": "r²SCAN", "starting_structure": "a calculated one from the Open Quantum Materials Database"}, "ground_state": {"method": "r²SCAN", "program": "dft", "energy_above_hull_meV_per_atom": 26, "magnetic_order": "none"}, "notes_on_the_results": {"notes": ["The parameters are for atoms at rest. Velocities are for the γ ray of 77.3 keV. The splitting has the sign of eQVzz, for the ground level's tabulated quadrupole moment Q of +547 mb (Stone, IAEA, INDC(NDS)-0833, 2021).", "At Au the isomer shift comes out as +3.13 mm/s.", "By Löwdin's projections in the DFT code, Au's d orbitals hold 9.74 electrons, and dxy + dx²−y² − (dxz + dyz)/2 − dz² is +0.17, with z along the axis of Vzz. These counts move charge from anions to cations, so they compare only between sites with like neighbours, and to about 0.03 electron. A positive imbalance makes Vzz more positive, but uneven p orbitals, which aren't counted, often outweigh it.", "The isomer shift is against a source in Pt, from the density at the nucleus by a straight line that is fitted to the measured shifts of 12 sites. It misses those by nearly a fifth of their range, so the shift isn't given as a value.", "The remaining notes are on the crystal's structure and ground state.", "At its size, the gap in r²SCAN is typically 20 to 40% too narrow, by our tests, and can be under half the real one."]}, "run_times": {"this_property": ["r²SCAN single point with electric field gradients (8 atoms, 200 k-points): 31 s on 4 vCPUs (Intel Xeon).", "r²SCAN single point (8 atoms, 200 k-points): 44 s on 4 vCPUs (Intel Xeon).", "Together these used 5.0 vCPU-minutes."]}}